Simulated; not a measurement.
{"formula": "Mg2Ga13", "space_group": "R-3m", "property": "plasma frequency and Fermi velocity", "method": {"name": "r²SCAN", "program": "The DFT code and BoltzTraP2 26.3.1", "known_error": "In our tests on 28 metals, its plasma frequencies missed the measured ones by 13% in the median and were mostly too high, most of all in the magnets Fe and FeSn, at 1.7 and 2.6 times the measured."}, "notes": ["BoltzTraP2 interpolated the bands from 1469 irreducible k-points. The sums over the Fermi surface are at 300 K, without spin–orbit coupling. The plasma frequency is Drude's, unscreened. All electrons are taken to have one mean free path λ, which isn't calculated. Correlations that make electrons heavier are left out."], "values": {"plasma_frequency_eV": 4.62, "rms_fermi_velocity_1e5_m_per_s": 6.38, "resistivity_times_mean_free_path_1e-16_ohm_m2": 16.1, "lowest_plasma_frequency_eV": 3.83, "highest_plasma_frequency_eV": 4.97, "resistivity_times_mean_free_path_along_best_axis_1e-16_ohm_m2": 14.2, "resistivity_times_mean_free_path_along_worst_axis_1e-16_ohm_m2": 22.3}, "structure": {"cell": {"a": 7.618, "c": 17.501}, "sites": [["Mg", "6c", 0, 0, 0.2588], ["Ga", "3a", 0, 0, 0], ["Ga", "18h", 0.1198, 0.8802, 0.3974], ["Ga", "18h", 0.1245, 0.8755, 0.1286]], "relaxed_in": "r²SCAN", "starting_structure": "a calculated one from the Alexandria database"}, "ground_state": {"method": "r²SCAN", "program": "dft", "energy_above_hull_meV_per_atom": 101, "magnetic_order": "none"}, "notes_on_the_results": {"notes": ["The plasma frequency is 4.97 eV in the ab plane and 3.83 along c, with a root mean square of 4.62. On their own k-mesh, these sums have 0.39 states per eV and atom at the Fermi level.", "The resistivity times λ is 14.2 × 10⁻¹⁶ Ω m² in the ab plane and 22.3 along c, with a harmonic mean of 16.1."]}, "run_times": {"this_property": ["r²SCAN single point with band energies, 9 runs (15 atoms, 175 k-points): from 7 s (bands at 44 k-points) to 94 s (bands at 1,469 k-points) on 16 vCPUs (Intel Xeon), summing to 5.6 min.", "BoltzTraP2, band interpolation and Boltzmann transport, 5 runs (15 atoms, 6 bands): from 8 s (231 irreducible k-points) to 16 s (1,469 irreducible k-points) on 4 vCPUs, summing to 62 s.", "Together these used 93 vCPU-minutes."]}}